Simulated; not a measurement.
{"formula": "EuMgNiH4", "space_group": "P2_13", "property": "magnetic ordering temperature, exchange couplings and magnons", "method": {"name": "r²SCAN+U (U = 5.4 eV on Eu) linear response, with a classical Monte Carlo", "program": "The DFT code and UppASD 6.0.2", "known_error": "It gave 0.5 to 2.9 times the measured one, and came within a quarter for none."}, "notes": ["These values belong to the calculated collinear order, which may well not be the real one, and another order would have others.", "The spins are turned slightly, with all the electrons free to relax, and the energy is mapped on E = −Σ J e·e over pairs of unit vectors, so a positive J favours parallel spins.", "The model leaves out anisotropy, which can hold a collinear order against a small gain.", "The Curie–Weiss temperature is much rougher than an ordering temperature, and can have the wrong sign where couplings compete.", "A coupling's neighbours are the number of such pairs that an atom of its first site has, on average.", "With the same couplings, quantum spins S would have mean-field and Curie–Weiss temperatures (S + 1)/S times as large as these classical ones.", "The model leaves out the spins' dipolar energy, which matters where they order at a few kelvin.", "With a U the couplings and magnons may still be too strong. Classical spins order too low, which can hide that in the temperature.", "The remaining notes are on the crystal's structure and ground state.", "r²SCAN can make the volume of a compound of divalent Eu 5% too small.", "r²SCAN puts europium's filled 4f states too high, so the real gap may be much wider than r²SCAN's.", "r²SCAN can choose the wrong magnetic order, or give one to a crystal that really has none."], "caution": "Some of these results are doubtful; see the notes after them.", "structure": {"cell": {"a": 6.781}, "sites": [["Eu", "4a", 0.3454, 0.3454, 0.3454], ["Mg", "4a", 0.6535, 0.6535, 0.6535], ["Ni", "4a", 0.0577, 0.0577, 0.0577], ["H", "4a", 0.9224, 0.9224, 0.9224], ["H", "12b", 0.0475, 0.5751, 0.2346]], "relaxed_in": "r²SCAN", "starting_structure": "a measured one from the Crystallography Open Database"}, "values": {"curie_temperature_K": null, "mean_field_temperature_K": null, "curie_weiss_temperature_K": -0.91, "model_keeps_the_order": false, "magnon_bandwidth_meV": null, "mean_spins_with_what_they_induce_μB": {"Eu": 7.0}, "chief_couplings": [{"pair": "Eu–Eu", "distance_Å": 4.19, "neighbours": 6, "J_meV": -0.06}, {"pair": "Eu–Eu", "distance_Å": 5.93, "neighbours": 6, "J_meV": 0.09}, {"pair": "Eu–Eu", "distance_Å": 6.78, "neighbours": 6, "J_meV": -0.05}, {"pair": "Eu–Eu", "distance_Å": 6.78, "neighbours": 6, "J_meV": -0.02}, {"pair": "Eu–Eu", "distance_Å": 7.97, "neighbours": 6, "J_meV": 0.01}]}, "ground_state": {"method": "r²SCAN", "program": "dft", "energy_above_hull_meV_per_atom": 0, "magnetic_order": "ferromagnetic"}, "notes_on_the_results": {"notes": ["Europium's couplings are weak, so they can be sensitive to the PAW data, to the U, and to the orbitals on which that acts, which here are orthogonalised pseudo-atomic ones.", "In this calculation it is an insulator.", "All of one atom's couplings add up to: Eu −0.24 meV. The model fades them out between 7 and 14 Å, and each sum is of the faded ones, though the chief couplings are given whole. Couplings that aren't listed change these sums markedly.", "Cooled in UppASD, the model ends in a spiral or canted state, 0.30 meV per spin below this order. In that state the Eu–Eu pairs at 4.19 Å that are parallel in this order have a mean cosine of −0.18, and the Eu–Eu pairs at 6.78 Å that are parallel in this order have a mean cosine of −0.27.", "In a classical Monte Carlo (UppASD) the cooled state orders at 0.25 K, against 1.4 K in mean field. Since that state isn't the collinear order that was calculated, neither of its temperatures is given as a value. Couplings from small turns may not hold so far from the calculated order, so they suggest only that turning some spins would lower it.", "The response is on a k-mesh of 54 points, with a smearing of 0.05 eV."]}, "run_times": {"this_property": ["r²SCAN+U single point (28 atoms, 54 k-points, spin-polarised, light settings): 21 s on 4 vCPUs (AMD EPYC).", "r²SCAN+U single point with exchange couplings (28 atoms, 54 k-points, spin-polarised): 11 min on 16 vCPUs (Intel Xeon).", "UppASD, classical Heisenberg Monte Carlo temperature scan with the model's ground state (4 spins and 304 couplings per cell, supercells of some thousands of spins): 3.8 min on 2 vCPUs (AMD EPYC).", "Together these used 3.0 vCPU-hours."]}}